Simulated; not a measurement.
{"material": "amorphous SiO₂/largely crystalline HfO₂ with an oxide layer of 50% Ga and 50% In", "family": "dipole layers between amorphous silica and largely crystalline hafnia", "design": {"dopant": "Ga", "codopant": "In", "share": 50}, "added_cations_1e14_per_cm2": {"Ga": 3.63, "In": 3.63}, "method": "Learned potentials made this structure. NEP89 quenched the two films, and PET-MAD relaxed them, and then, with every mass set to 25 u, melted the middle of the stack at 5000 K, held it at 3200 K for 4.5 ps, cooled it to 1400 K in 9 ps and then to 100 K, and relaxed it. r²SCAN at 500 eV (PAW, Γ point, dipole correction) then relaxed it for up to 12 steps, towards 0.12 eV/Å. Atoms tagged 0 stayed where the potentials put them, and those tagged 2 moved as one body. The undoped stacks' and crystalline oxides' values were calculated beforehand in the DFT code, with the same PAW files. A threshold shift is the vacuum step of a blank, which is the same stack with a layer of HfO₂, less this stack's.", "check_against_measurements": "This method missed its check: for six elements, differences between mean shifts were 0.32 V off, where 0.25 was allowed and predicting no change gives 0.44. That supports a large change's direction, and not its size. The other quantities are unchecked. No measured shift was compared for Ga. No measured shift was compared for In.", "limits": "There is no silicon channel, gate metal or fixed charge, and the layer was put at the interface by hand. The potentials have no explicit long-range electrostatics. PET-MAD's energies favour large dipoles more than r²SCAN's do, so it probably exaggerates differences between layers. The slab's free faces can set its gap. The melt's height is fixed by an assumed volume for each oxide, which the added thickness mostly repeats.", "note": "This is one small glass. Its step scatters from glass to glass by 0.6 to 1.2 V, depending on the layer, so only the mean of many is a prediction. A state's shares are as the DFT code divides it among the atoms, and another division would give other shares.", "zero_of_the_shifts": "The blank only adds HfO₂ to HfO₂, which should shift nothing, yet its vacuum step lies 0.26 ± 0.05 V from that of the stack with no layer, for an unknown cause. So the zero of these shifts is unsure by about that much, and those from the blank were mostly more negative than the measured ones. This layer's mean shift is negative from the blank and positive from the stack with no layer, so the calculation doesn't show which way it moves a threshold.", "threshold_shift_of_all_cells_V": {"mean": -0.091, "standard_error": 0.069, "cells": 128, "mean_from_the_stack_with_no_layer": 0.173}, "r2SCAN": {"vacuum_step_hafnia_less_silica_eV": -1.079, "slab_gap_eV": 3.379, "highest_filled_state_shares": {"O": 0.96, "Si": 0.0, "Hf": 0.04, "Ga": 0.0, "In": 0.0}, "lowest_empty_state_shares": {"O": 0.57, "Si": 0.01, "Hf": 0.09, "Ga": 0.05, "In": 0.28}, "threshold_shift_V": -0.827, "largest_force_left_eV_per_angstrom": 0.084, "dopants": {"Ga": {"effective_coordination_number": 4.2, "oxygen_bond_angstrom": 1.878, "share_of_its_oxygens_on_Si": 0.12, "share_of_its_oxygens_on_Hf": 0.88}, "In": {"effective_coordination_number": 4.89, "oxygen_bond_angstrom": 2.15, "share_of_its_oxygens_on_Si": 0.22, "share_of_its_oxygens_on_Hf": 0.89}}, "Si_O_Si_bridges": 41, "oxygens_on_one_Si": 14, "O_O_bonds": 0}, "structure_from_the_learned_potentials": {"cell_angstrom": [10.5, 10.5, 29.0], "elements": "O O O O O Si O Si O O O O Si O Si O Si O Si O O O O Si O Si Si Si O Si O O O Si O Si Si O Si Si O O Si O O Si O Si O O O O O O O Si Si O O O O Si O O O O O O Si O O Si O Hf O O O O Hf Hf O O Hf O O Hf O O Hf O Hf O O O O O Hf O Hf O O O O O O O Hf O O O Hf Hf Hf O O Hf O Hf Hf O O O Hf Hf Hf O O O O O O Hf Hf Hf O O Hf O O O O O O Hf Ga Ga In Ga Ga O In O O O O O O O O O In O In O", "tags": "00010111010101100110000000010110111000000010110111001100010111111011110112222121121122112121222212112222122121122112121222111122211211121111121211111111111111111111", "positions_angstrom": [[1.98, 3.914, 8.098], [7.871, 2.614, 8.216], [5.545, 5.747, 6.72], [4.431, 7.54, 9.959], [4.013, 0.08, 6.14], [9.869, 1.806, 16.508], [3.341, 5.038, 10.516], [1.987, 4.909, 11.397], [9.98, 6.447, 5.339], [9.438, 0.585, 15.542], [4.756, 4.007, 8.488], [7.607, 0.191, 12.391], [0.583, 4.335, 8.828], [6.213, 9.342, 10.578], [3.218, 8.067, 10.909], [0.914, 9.46, 9.078], [7.845, 2.907, 6.601], [1.83, 3.395, 11.94], [2.076, 10.489, 9.653], [8.814, 4.104, 6.08], [8.344, 1.584, 5.766], [6.611, 7.559, 8.397], [1.002, 4.284, 5.685], [5.262, 9.753, 6.756], [1.362, 9.98, 6.564], [8.335, 0.04, 6.288], [10.143, 5.045, 6.179], [9.021, 0.298, 11.581], [5.351, 8.254, 6.133], [5.902, 4.605, 12.5], [1.792, 7.36, 10.669], [2.798, 0.661, 8.392], [9.267, 9.422, 10.768], [6.491, 9.544, 12.171], [0.619, 1.214, 17.487], [9.176, 7.733, 5.977], [5.084, 4.227, 6.918], [10.095, 8.07, 7.274], [2.203, 3.553, 6.51], [0.196, 9.522, 7.629], [6.27, 3.27, 6.35], [4.989, 9.603, 8.343], [2.614, 2.072, 11.483], [9.394, 0.018, 7.543], [8.755, 1.477, 10.506], [4.421, 3.92, 10.048], [2.123, 1.965, 6.205], [3.507, 6.538, 13.355], [10.213, 0.535, 12.663], [5.744, 4.208, 10.943], [6.756, 10.362, 6.627], [8.835, 9.25, 5.359], [3.548, 7.922, 12.496], [5.255, 9.895, 13.145], [10.26, 2.956, 9.001], [2.582, 0.539, 6.793], [6.294, 7.138, 6.85], [3.076, 9.643, 10.586], [7.734, 7.048, 6.169], [5.91, 3.376, 13.498], [8.497, 4.09, 10.511], [8.808, 4.823, 11.914], [9.435, 6.335, 11.946], [2.153, 5.765, 12.799], [1.562, 1.153, 10.634], [10.331, 5.324, 7.781], [3.819, 2.475, 10.453], [0.761, 5.029, 10.294], [8.776, 2.757, 9.571], [3.233, 1.367, 12.768], [3.7, 4.014, 6.102], [5.613, 8.493, 9.35], [5.735, 2.835, 17.452], [1.721, 7.102, 22.134], [5.219, 0.419, 23.662], [10.471, 0.732, 21.835], [5.218, 3.226, 23.599], [10.444, 4.032, 18.875], [8.722, 1.852, 22.129], [0.184, 10.151, 14.372], [3.771, 3.923, 15.478], [1.719, 0.419, 23.657], [3.507, 2.708, 19.317], [1.763, 9.3, 18.748], [5.223, 8.479, 23.608], [5.222, 7.103, 22.138], [4.977, 9.55, 19.425], [5.332, 2.248, 19.971], [3.472, 9.768, 23.233], [3.785, 7.349, 17.661], [10.473, 9.77, 23.231], [8.579, 1.947, 20.091], [3.471, 0.734, 21.841], [8.722, 5.667, 23.659], [5.216, 5.666, 23.661], [6.975, 8.511, 21.656], [2.148, 10.304, 17.055], [10.471, 5.986, 21.839], [7.016, 9.39, 19.334], [5.233, 6.921, 20.067], [1.72, 5.666, 23.655], [3.471, 5.986, 21.839], [1.717, 3.226, 23.594], [6.97, 5.987, 21.846], [9.955, 8.415, 13.55], [3.464, 3.256, 21.644], [10.468, 4.515, 23.224], [9.522, 6.14, 15.289], [10.471, 8.506, 21.653], [6.899, 7.768, 18.092], [10.366, 2.217, 19.288], [3.467, 4.516, 23.225], [5.22, 1.852, 22.132], [6.719, 0.51, 18.184], [7.35, 4.83, 18.742], [6.972, 9.769, 23.237], [3.092, 4.457, 18.466], [1.72, 1.851, 22.125], [8.338, 7.196, 13.707], [1.724, 8.477, 23.603], [8.72, 3.228, 23.598], [10.466, 3.257, 21.64], [3.489, 5.458, 16.606], [4.054, 0.436, 14.251], [10.35, 8.426, 19.487], [4.26, 9.797, 16.253], [6.969, 3.26, 21.646], [6.971, 0.737, 21.848], [8.723, 8.478, 23.611], [9.53, 3.953, 13.041], [1.71, 7.089, 19.998], [6.969, 4.517, 23.23], [7.084, 2.757, 18.947], [3.633, 8.166, 19.466], [8.594, 7.258, 20.083], [8.726, 0.42, 23.658], [5.715, 3.569, 15.492], [1.779, 1.958, 19.984], [10.455, 3.042, 15.672], [7.381, 5.355, 12.636], [3.573, 6.882, 14.936], [3.48, 8.51, 21.651], [10.112, 7.096, 17.986], [8.722, 7.105, 22.139], [0.317, 7.144, 16.256], [5.217, 0.915, 17.171], [10.496, 7.98, 11.301], [6.964, 6.376, 19.647], [9.406, 4.217, 14.835], [5.301, 1.501, 15.356], [5.289, 7.889, 16.235], [7.078, 8.129, 12.645], [7.181, 7.517, 15.351], [9.048, 9.826, 19.261], [8.825, 2.268, 17.659], [0.838, 8.874, 16.018], [4.83, 5.703, 12.969], [3.466, 1.246, 17.862], [2.063, 0.287, 14.982], [7.718, 4.247, 15.605], [1.158, 5.554, 18.728], [1.512, 5.83, 16.65], [7.675, 5.985, 16.825], [5.557, 5.597, 16.463]]}, "structure_after_r2SCAN": {"cell_angstrom": [10.5, 10.5, 29.0], "elements": "O O O O O Si O Si O O O O Si O Si O Si O Si O O O O Si O Si Si Si O Si O O O Si O Si Si O Si Si O O Si O O Si O Si O O O O O O O Si Si O O O O Si O O O O O O Si O O Si O Hf O O O O Hf Hf O O Hf O O Hf O O Hf O Hf O O O O O Hf O Hf O O O O O O O Hf O O O Hf Hf Hf O O Hf O Hf Hf O O O Hf Hf Hf O O O O O O Hf Hf Hf O O Hf O O O O O O Hf Ga Ga In Ga Ga O In O O O O O O O O O In O In O", "tags": "00010111010101100110000000010110111000000010110111001100010111111011110112222121121122112121222212112222122121122112121222111122211211121111121211111111111111111111", "positions_angstrom": [[1.98, 3.914, 8.098], [7.871, 2.614, 8.216], [5.545, 5.747, 6.72], [4.432, 7.545, 10.0], [4.013, 0.08, 6.14], [9.622, 1.323, 16.403], [3.314, 4.96, 10.5], [1.967, 4.819, 11.378], [9.98, 6.447, 5.339], [9.206, 0.192, 15.325], [4.756, 4.007, 8.488], [7.706, 0.019, 12.333], [0.583, 4.335, 8.828], [6.302, 9.303, 10.509], [3.19, 8.049, 10.93], [0.914, 9.46, 9.078], [7.845, 2.907, 6.601], [1.814, 3.324, 11.95], [2.075, 10.467, 9.649], [8.814, 4.104, 6.08], [8.344, 1.584, 5.766], [6.611, 7.559, 8.397], [1.002, 4.284, 5.685], [5.262, 9.753, 6.756], [1.362, 9.98, 6.564], [8.335, 0.04, 6.288], [10.143, 5.045, 6.179], [9.067, 0.035, 11.425], [5.351, 8.254, 6.133], [5.814, 4.433, 12.486], [1.782, 7.342, 10.643], [2.798, 0.661, 8.392], [9.201, 9.136, 10.625], [6.542, 9.422, 12.104], [0.339, 0.626, 17.358], [9.176, 7.733, 5.977], [5.084, 4.227, 6.918], [10.095, 8.07, 7.274], [2.203, 3.553, 6.51], [0.196, 9.522, 7.629], [6.27, 3.27, 6.35], [4.989, 9.603, 8.343], [2.583, 1.988, 11.498], [9.394, 0.018, 7.543], [8.852, 1.248, 10.369], [4.396, 3.843, 10.034], [2.123, 1.965, 6.205], [3.452, 6.401, 13.323], [10.304, 0.152, 12.485], [5.723, 4.118, 10.913], [6.756, 10.362, 6.627], [8.835, 9.25, 5.359], [3.479, 7.852, 12.548], [5.249, 9.805, 12.957], [10.26, 2.956, 9.001], [2.582, 0.539, 6.793], [6.294, 7.138, 6.85], [3.066, 9.628, 10.608], [7.734, 7.048, 6.169], [5.751, 3.166, 13.425], [8.399, 3.864, 10.513], [8.738, 4.536, 11.92], [9.36, 6.036, 11.921], [2.08, 5.698, 12.753], [1.531, 1.137, 10.597], [10.331, 5.324, 7.781], [3.805, 2.405, 10.485], [0.746, 5.008, 10.294], [8.798, 2.609, 9.546], [3.11, 1.201, 12.777], [3.7, 4.014, 6.102], [5.606, 8.476, 9.337], [5.506, 2.278, 17.349], [1.382, 6.253, 21.975], [4.879, -0.43, 23.503], [10.131, -0.116, 21.676], [4.878, 2.377, 23.441], [10.163, 3.388, 18.828], [8.382, 1.003, 21.97], [0.043, 9.786, 14.241], [3.641, 3.523, 15.326], [1.379, -0.43, 23.498], [3.178, 2.076, 19.219], [1.498, 8.642, 18.599], [4.883, 7.63, 23.449], [4.883, 6.254, 21.979], [4.654, 8.915, 19.452], [4.99, 1.541, 19.822], [3.132, 8.919, 23.074], [3.601, 6.844, 17.548], [10.133, 8.921, 23.072], [8.243, 1.175, 19.941], [3.131, -0.115, 21.683], [8.382, 4.818, 23.5], [4.877, 4.817, 23.502], [6.636, 7.662, 21.498], [1.891, 9.745, 16.961], [10.131, 5.137, 21.681], [6.674, 8.887, 19.262], [4.848, 6.156, 19.916], [1.38, 4.817, 23.496], [3.131, 5.137, 21.68], [1.378, 2.378, 23.435], [6.631, 5.138, 21.687], [9.833, 8.076, 13.442], [3.125, 2.407, 21.485], [10.129, 3.666, 23.065], [9.426, 5.698, 15.014], [10.131, 7.658, 21.494], [6.601, 7.227, 18.076], [10.051, 1.564, 19.2], [3.128, 3.667, 23.067], [4.88, 1.003, 21.974], [6.402, -0.108, 18.039], [7.059, 4.195, 18.666], [6.633, 8.92, 23.079], [2.828, 3.831, 18.3], [1.38, 1.002, 21.967], [8.189, 6.881, 13.641], [1.385, 7.628, 23.444], [8.38, 2.379, 23.439], [10.126, 2.408, 21.482], [3.339, 4.974, 16.539], [3.875, 0.023, 14.104], [9.967, 7.625, 19.348], [4.112, 9.315, 16.121], [6.63, 2.411, 21.488], [6.632, -0.112, 21.689], [8.383, 7.63, 23.452], [9.417, 3.551, 12.967], [1.35, 6.37, 19.809], [6.63, 3.668, 23.072], [6.78, 2.166, 18.895], [3.287, 7.557, 19.352], [8.352, 6.408, 19.927], [8.386, -0.429, 23.5], [5.577, 3.142, 15.428], [1.468, 1.215, 19.834], [10.259, 2.608, 15.677], [7.326, 5.097, 12.686], [3.486, 6.56, 14.92], [3.14, 7.661, 21.493], [9.665, 6.422, 17.686], [8.383, 6.256, 21.98], [0.124, 6.663, 16.066], [4.956, 0.411, 16.994], [10.415, 7.704, 11.285], [6.598, 5.76, 19.492], [9.269, 3.787, 14.756], [5.085, 1.089, 15.206], [5.154, 7.423, 16.2], [7.019, 7.971, 12.609], [7.065, 7.064, 15.327], [8.738, 9.082, 19.234], [8.545, 1.68, 17.557], [0.589, 8.406, 15.901], [4.778, 5.592, 12.892], [3.2, 0.691, 17.722], [1.906, -0.201, 14.884], [7.6, 3.808, 15.574], [0.882, 4.856, 18.47], [1.352, 5.392, 16.499], [7.605, 5.53, 16.799], [5.418, 5.096, 16.42]]}, "run_times": ["melt and quench of 2 cells with the learned potential PET-MAD, 64 runs (164 atoms): 2,065 to 4,685 s each on 4 vCPUs (AMD EPYC, Intel Xeon).", "r²SCAN relaxation, 128 runs (164 atoms): 97 to 764 s each on 16 vCPUs (AMD EPYC, Intel Xeon).", "HSE06 single point, 4 runs (164 atoms): 404 to 773 s each on 16 vCPUs (AMD EPYC, Intel Xeon)."]}